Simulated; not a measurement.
{"formula": "PbTiO3", "space_group": "C2/c", "property": "point defect", "of": {"defect": "interstitial H"}, "method": {"name": "DD-RSH-CAM supercell at one k-point, with the atoms held where r²SCAN left them after a search in PBEsol, and corrected for its size", "program": "Our DFT code for the hybrid's energies, with VASP 6.6.1 for the search and the defect's orbitals, our DFT code for the band gap and the permittivities, and pydefect 0.10.1 for the correction", "known_error": "Hydrogen's levels were 0.13 eV from measured ones on average in eight semiconductors, though in wide gaps it came out deep where a shallow state is also seen. Those checks against measurement, and any on this hybrid's levels in the notes, took its energies from VASP, and weren't repeated with our DFT code's, which are used here."}, "notes": ["Charges from +1 to −1 were calculated, in a supercell of 60 atoms whose images lie 9.5 Å apart. There, at one mean-value k-point, away from Γ, VASP relaxed twelve defect structures with PBEsol, and then, with r²SCAN, the best at each charge that the defect held. A relaxation stops, often at its first step in the second functional, once it is predicted to gain under 4 meV more in the first or 8 meV in the second, and that gain is counted. One that runs out of steps may have up to 50 meV left. The size correction (after Kumagai and Oba) uses a static permittivity of 22 to 56 by axis.", "Only its likeliest places were calculated, so a lower one may have been missed. Only the nearest neighbours are listed, so longer bonds may be left out.", "The remaining notes are on the crystal's structure and ground state.", "In a wide-gap oxide of Ti, V, Nb, Ta, Mo or W, the gap in r²SCAN is typically 0 to 15% below the measured edge of absorption, by our tests."], "caution": "Some of these results are doubtful; see the notes after them.", "structure": {"cell": {"a": 10.282, "b": 11.968, "c": 5.163, "beta": 88.39}, "sites": [["Pb", "8f", 0.1973, 0.1523, 0.2499], ["Ti", "4e", 0, 0.4304, 0.25], ["Ti", "4e", 0, 0.6977, 0.25], ["O", "8f", 0.0962, 0.4388, 0.9158], ["O", "8f", 0.102, 0.323, 0.4198], ["O", "8f", 0.1381, 0.2159, 0.8516]], "relaxed_in": "r²SCAN", "starting_structure": "a calculated one from the Alexandria database"}, "values": {"host_band_gap_eV": 4.75, "stable_charges": [1, 0, -1], "transition_levels": [{"charges": "+1/0", "above_valence_band_eV": 3.77, "below_conduction_band_eV": 0.97}, {"charges": "0/-1", "above_valence_band_eV": 3.85, "below_conduction_band_eV": 0.89}]}, "ground_state": {"method": "r²SCAN", "program": "our DFT code", "energy_above_hull_meV_per_atom": 44, "magnetic_order": "none"}, "notes_on_the_results": {"notes": ["VASP then ran DD-RSH-CAM on four of the defect's structures and on the perfect cell, with the atoms held. Those are the states that were stable in r²SCAN or might become so, and the hybrid hasn't tested any other charge. The valence-band top is the perfect cell's highest level, moved by r²SCAN's step from its k-point to the true top, and the gap of 4.7 eV is DD-RSH-CAM's by our DFT code. These values leave out spin–orbit coupling, which narrows the ground state's gap by 0.09 eV. DD-RSH-CAM's share of exact exchange falls from 100% at short range to 20% at long range, which is the inverse of the crystal's electronic permittivity, and is half way between at 0.4 Å. Where a band edge is made of d levels whose shell isn't full, DD-RSH-CAM's gap can be far too wide: by 1 to 3 eV in the monoxides from MnO to NiO (Liu et al., 2020, J. Phys.: Condens. Matter 32, 015502). In our tests it is 0.7 eV too wide in TiO₂, whose shell is empty, and in LiCoO₂, whose cobalt has no moment, it is 6.5 eV where HSE06 gives 4.2. Our DFT code then ran each of VASP's DD-RSH-CAM supercells again, with its own PAW files, starting from VASP's spins, and sought no other spin. The hybrid's energies and forces, the potentials for its size corrections and the perfect cell's levels are all our DFT code's. VASP's runs give only the shapes and heights of the defect's orbitals, which decide whether a state counts, and the atoms' shares of the spin.", "As the Fermi level rises through the gap, the defect's charge goes from +1 to 0, then −1. (+1/0) lies 3.77 eV above the valence-band top and 0.97 eV below the conduction-band bottom. (0/−1) lies 3.85 eV above the valence-band top and 0.89 eV below the conduction-band bottom.", "Counting from the valence-band top, the study from r²SCAN's energies, in HSE06's gap of 3.9 eV, has (+1/−1) at 3.02 eV. That puts (+1/−1) 0.83 eV below HSE06's conduction-band bottom.", "At a charge of +1, it has 1 O at 0.97 Å. At a charge of 0, with one unpaired electron and 90% of the atoms' spin on one Ti, it has 1 O at 0.97 Å. At a charge of −1, it has 2 Pb at 2.13 Å.", "At a charge of 0, DD-RSH-CAM leaves a force of 1.3 eV/Å, net of any in the perfect cell, on an atom, so that state might gain up to some tenths of an eV by relaxing.", "The charge 0 is stable by only 0.04 eV, which is within this method's error, so it may not be stable at all.", "The remaining notes are on the crystal's structure and ground state.", "The crystal's relaxation moved far from the starting structure.", "The crystal lies 44 meV per atom above another structure of this formula, a measured one (COD 2107521) in space group P4mm."]}, "run_times": {"this_property": ["Our DFT code, r²SCAN DFPT permittivity and Born charges with their ground state (20 atoms, 30 k-points, further k-points of its own for the field's response): 13 s on 16 vCPUs (AMD EPYC).", "Our DFT code, RPA@r²SCAN dielectric matrix at one q-point with its ground state (20 atoms, 2 k-points, 1,324 empty bands, 150 eV screening cutoff): 49 s on 16 vCPUs (Intel Xeon).", "Our DFT code, DD-RSH-CAM single point (20 atoms, 16 k-points): 73 s on 16 vCPUs (Intel Xeon).", "Our DFT code, DD-RSH-CAM's screened stand-in single point with band energies (20 atoms, 16 k-points, bands at 3 k-points): 3.1 min on 16 vCPUs (Intel Xeon).", "Our DFT code, r²SCAN single point (20 atoms, 30 k-points): 6 s on 4 vCPUs (AMD EPYC).", "Our DFT code, HSE06 single point with band energies (20 atoms, 16 k-points, bands at 3 k-points): 80 s on 16 vCPUs (Intel Xeon).", "Our DFT code, r²SCAN single point with band energies (20 atoms, 54 k-points, bands at 4 k-points): 16 s on 4 vCPUs (Intel Xeon).", "Our DFT code, r²SCAN DFPT Γ-point phonons, permittivity and Born charges with their ground state (20 atoms, 30 k-points, further k-points of its own for the field's response): 29 s on 16 vCPUs (AMD EPYC).", "pydefect, finite-size charge corrections, 20 runs: 2 to 5 s each on 4 vCPUs, summing to 49 s.", "Our DFT code, DD-RSH-CAM single point of a supercell, 5 runs (1 k-point): from 1.8 min (60 atoms) to 24 min (61 atoms, spin-polarised) on 4 vCPUs (Intel Xeon), summing to 45 min.", "Its runs, timed or not, include those on the perfect crystal, and the semilocal search for the defect's structures."]}}